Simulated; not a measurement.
{"formula": "Ga4TiO8", "space_group": "C2/m", "property": "surface energy and band edges", "of": {"face": "(7 1 -1)", "termination": "Ga4TiO8, with Ga4TiO8 at 1.41 Å beneath it as cut"}, "method": {"name": "r²SCAN on a slab, with HSE06 for the band edges that are marked so", "program": "dft", "known_error": "In our tests on ten faces, ionisation energies were on average 0.4 eV off in HSE06 and 0.8 in r²SCAN, and up to 1.1 and 1.7 too low (MgO), and seven faces' affinities 0.3 and 0.4 eV off on average, and up to 0.9 and 1.2; the surface energy is untested."}, "notes": ["The cut parts groups that share a corner in the crystal, and leaves the bridging O on only one of them. Such a face may bond again in a way that wasn't found, and lie much lower.", "The band edges are the crystal's own, and leave out the face's states in the gap.", "The cut breaks 11.6 Ga–O (1.82 to 2.06 Å) and 3.9 Ti–O (1.92 to 1.98 Å) bonds per nm², for the two new faces together.", "The slab is bare and stoichiometric. A learned potential (PET-OMat) chose its cut and starting positions, from which r²SCAN relaxed it, with its middle held. A reconstruction may have been missed.", "The remaining notes are on the crystal's structure and ground state.", "The gap in r²SCAN is typically 20 to 30% too narrow, by our tests."], "structure": {"cell": {"a": 12.234, "b": 3.023, "c": 9.495, "beta": 124.29}, "sites": [["Ga", "4i", 0.2402, 0, 0.6362], ["Ga", "4i", 0.4642, 0, 0.2877], ["Ti", "2a", 0, 0, 0], ["O", "4i", 0.1076, 0, 0.6891], ["O", "4i", 0.1657, 0, 0.2202], ["O", "4i", 0.3547, 0, 0.5406], ["O", "4i", 0.4428, 0, 0.0794]], "relaxed_in": "r²SCAN", "starting_structure": "a calculated one from the Materials Project", "slab": {"atoms": 156, "thickness_A": 16.9, "surface_cell": {"a": 9.96, "b": 10.92, "gamma": 71.5}}}, "values": {"surface_energy_J_per_m2": 1.43, "ionisation_energy_eV": 7.91, "electron_affinity_eV": 4.92, "ionisation_energy_hse06_eV": 8.72, "electron_affinity_hse06_eV": 4.45, "gap_at_face_eV": 2.21, "filled_surface_states_above_valence_top_eV": 0.78, "tensile_surface_stress_averaged_over_directions_N_per_m": -1.2, "outer_atoms_move_out_from_slab_middle_A": {"O": {"least": -0.07, "greatest": 0.48}, "Ga": {"least": -0.56, "greatest": -0.1}, "Ti": -0.34}}, "ground_state": {"method": "r²SCAN", "program": "dft", "energy_above_hull_meV_per_atom": 5, "magnetic_order": "none"}, "run_times": {"this_property": ["The learned potential PET-OMat, first guess at the structure, which DFT may not use (13 atoms): 12 s on 4 vCPUs (Intel Xeon).", "The learned potential PET-OMat, screening and relaxations of candidate slabs, 3 runs (at most 128 atoms): from 90 s (1 face) to 10 min (15 faces) on 16 vCPUs (AMD EPYC), summing to 14 min.", "r²SCAN relaxation in a fixed cell, 6 runs (cell with vacuum): from 12 s (26 atoms, 18 k-points, 6 steps) to 2.0 min (156 atoms, 4 k-points, 8 steps) on 16 vCPUs (AMD EPYC), summing to 4.3 min.", "r²SCAN single point, 7 runs: from 10 s (13 atoms, 112 k-points) to 27 s (13 atoms, 84 k-points) on 4 vCPUs, summing to 2.2 min.", "r²SCAN single point, 5 runs (cell with vacuum): from 13 s (39 atoms, 21 k-points) to 77 s (156 atoms, 6 k-points) on 16 vCPUs (AMD EPYC), summing to 2.9 min.", "r²SCAN single point with band energies, 3 runs (cell with vacuum): from 29 s (39 atoms, 28 k-points, bands at 31 k-points) to 2.4 min (156 atoms, 6 k-points, bands at 14 k-points) on 16 vCPUs (AMD EPYC), summing to 3.4 min.", "r²SCAN single point with band energies, 2 runs (13 atoms, bands at 1 k-point): 7 s (81 k-points) and 7 s (54 k-points) on 4 vCPUs (AMD EPYC).", "HSE06 single point with band energies (13 atoms, 81 k-points, bands at 1 k-point): 24 s on 16 vCPUs (AMD EPYC).", "HSE06 single point, 2 runs (26 atoms, 8 k-points, cell with vacuum): 2.0 to 2.9 min each on 16 vCPUs (AMD EPYC).", "HSE06 single point (104 atoms, 4 k-points, cell with vacuum): 2.8 h on 32 vCPUs (AMD EPYC).", "Together these used 99 vCPU-hours.", "These runs were for 3 cuts of its faces together."]}}